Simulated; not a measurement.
{"formula": "LaNiPdGa", "space_group": "P-6m2", "property": "optical response and colour of a metal", "method": {"name": "r²SCAN", "program": "dft", "known_error": "In our tests on 21 metals, its reflectance near 633 nm missed the measured one by 4 percentage points in the median, but by 19 to 28 in copper, TiN and AuAl₂, and in an earlier test by 38 in VN."}, "notes": ["The spectrum is that of independent particles, without local fields or spin–orbit coupling. The free electrons' damping isn't calculated, but taken as 0.1 eV. The transitions between bands are smeared by 0.1 eV, and their lifetimes, which would smooth peaks and dips, are left out.", "A reflectance is a flat surface's at normal incidence, and the colour is that of its mirror reflection in daylight. They and ε are means over polarisations. The film is free-standing and has that mean ε, and the sunlight is AM1.5G. The sphere is far smaller than the wavelength, and a value for a range is a mean over photon energy. The dip is the lowest clear local minimum from 390 to 750 nm, and its place is only rough.", "r²SCAN misplaces the f levels of La, so the transitions from or to them are unreliable.", "The lowest plasmon is taken as the first energy at which ε₁ rises through zero with an ε₂ under 2, or under 5 if that zero is sharp. The strongest peak of energy loss can lie far higher. Over 8 eV ε₁ often grazes zero, so the plasmon can be many eV wide, and another zero could have counted. Its energy hasn't been tested against measurement."], "structure": {"cell": {"a": 4.299, "c": 9.751}, "sites": [["La", "1a", 0, 0, 0], ["La", "1d", "1/3", "2/3", 0.5], ["Ni", "2g", 0, 0, 0.298], ["Pd", "2h", "1/3", "2/3", 0.1895], ["Ga", "2i", "2/3", "1/3", 0.2633]], "relaxed_in": "r²SCAN", "starting_structure": "a calculated one from the Open Quantum Materials Database"}, "values": {"unscreened_plasma_energy_of_free_electrons_eV": 4.77, "least_unscreened_plasma_energy_over_polarisations_eV": 3.69, "polarisation_of_plasmon_and_onset": "across c", "lowest_plasmon_eV": 12.6, "interband_onset_eV": null, "reflectance_percent": {"450 nm": 46, "550 nm": 56, "633 nm": 51, "650 nm": 49}, "permittivity_at_633_nm": {"ε1": 0.43, "ε2": 17}, "dip_in_reflectance": {"wavelength_nm": 670, "reflectance_percent": 48}, "interband_ε2": {"0.5 eV": 65, "0.75 eV": 36, "1 eV": 23, "1.25 eV": 13, "1.5 eV": 14, "2 eV": 18, "3 eV": 9.4, "5 eV": 5.9}, "colour_CIELAB": {"L*": 79, "a*": -5, "b*": 7, "C*": 9}, "sunlight_absorbed_by_an_opaque_piece_percent": 40, "daylight_through_a_10_nm_film_percent": 30, "width_of_hyperbolic_range_eV": 0.0, "absorption_of_a_small_sphere_in_water_um2_per_um3": {"400 to 700 nm": 21, "700 to 1350 nm": 7.2}, "mean_interband_ε2_from_800_to_2500_nm": 26}, "ground_state": {"method": "r²SCAN", "program": "dft", "energy_above_hull_meV_per_atom": 52, "magnetic_order": "none"}, "notes_on_the_results": {"notes": ["The free electrons' plasma energy is 4.77 eV (5.2 across c and 3.7 along c). The plasmon is given for light polarised across c, where the crystal conducts best. That polarisation's ε₁ first rises through zero at 3.47 eV, but with an ε₂ of 7.1 that is too damped to count as a plasmon. The lowest zero that is sharp, or has little loss, is the plasmon at 12.60 eV. By axis, the lowest plasmons are: none under 8 eV (a zero at 3.47 eV is too damped) across c and 6.36 eV (a zero at 1.22 eV is too damped) along c.", "Up to 8 eV, the mean ε₂ of the transitions between bands has a local peak of 18 at 2.0 eV. For light polarised across c, the ε₂ of the transitions between bands is already over 1 at 0.3 eV, the lowest energy that is looked at, so no onset is given. A clear window, in which it stays under 1 just above the plasmon, is looked for only where the plasmon lies under 5 eV.", "At 633 nm, by axis, ε is −1.0 + 18i across c and 3.3 + 17i along c. Depending on the polarisation, it reflects 53% across c and 48% along c, a contrast of 5 points.", "The absorption of a small sphere of it in water has no strong, clear peak between 0.5 and 5 eV, but rises to 81 μm² per μm³ by 5 eV. The sphere's plasmon needs ε₁ near −3.5 and a small ε₂.", "From 1.61 eV to 3.29 eV, ε₁ is negative for one polarisation and positive for another, and that is the widest of several such stretches. But to count as hyperbolic it has to be larger in size than ε₂ in both, and no such range is 0.05 eV wide. Within that stretch it comes nearest at 2.71 eV, where ε is −3.6 + 8.6i across c and 4.7 + 11i along c."]}, "run_times": {"this_property": ["r²SCAN single point with independent-particle optics (8 atoms, 500 k-points, 152 bands, k·p interpolation between the k-points): 3.3 min on 4 vCPUs (Intel Xeon)."]}}